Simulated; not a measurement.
{"formula": "Fe3AuAl4", "space_group": "P4/mmm", "property": "plasma frequency and Fermi velocity", "method": {"name": "r²SCAN", "program": "The DFT code and BoltzTraP2 26.3.1", "known_error": "In our tests on 28 metals, its plasma frequencies missed the measured ones by 13% in the median and were mostly too high, most of all in the magnets Fe and FeSn, at 1.7 and 2.6 times the measured."}, "notes": ["BoltzTraP2 interpolated the bands from 1170 irreducible k-points. The sums over the Fermi surface are at 300 K, without spin–orbit coupling. The plasma frequency is Drude's, unscreened. All electrons are taken to have one mean free path λ, which isn't calculated. Correlations that make electrons heavier are left out.", "These are the figures of the magnetic order that is given, and can change much with that order.", "The remaining notes are on the crystal's structure and ground state.", "r²SCAN puts the magnetic metals Cr, Fe and Co too low in energy beside many of their compounds, so one that has been made can seem unstable, most of all where that element is among its competing phases.", "r²SCAN can give a metal moments that are too large, or that the real one lacks, and can choose the wrong order."], "caution": "The crystal's structure or ground state is in some doubt; see the notes after the results.", "values": {"plasma_frequency_eV": 3.65, "rms_fermi_velocity_1e5_m_per_s": 3.12, "resistivity_times_mean_free_path_1e-16_ohm_m2": 15.9, "lowest_plasma_frequency_eV": 2.76, "highest_plasma_frequency_eV": 4.02, "resistivity_times_mean_free_path_along_best_axis_1e-16_ohm_m2": 13.7, "resistivity_times_mean_free_path_along_worst_axis_1e-16_ohm_m2": 23.5, "spin_polarisation_of_current_percent": 38}, "structure": {"cell": {"a": 4.108, "c": 6.222}, "sites": [["Fe", "1a", 0, 0, 0], ["Fe", "1b", 0, 0, 0.5], ["Fe", "1c", 0.5, 0.5, 0], ["Au", "1d", 0.5, 0.5, 0.5], ["Al", "4i", 0, 0.5, 0.2206]], "relaxed_in": "r²SCAN", "starting_structure": "a calculated one from the Alexandria database"}, "ground_state": {"method": "r²SCAN", "program": "dft", "energy_above_hull_meV_per_atom": 85, "magnetic_order": "ferrimagnetic"}, "notes_on_the_results": {"notes": ["The plasma frequency is 4.02 eV in the ab plane and 2.76 along c, with a root mean square of 3.65.", "The resistivity times λ is 13.7 × 10⁻¹⁶ Ω m² in the ab plane and 23.5 along c, with a harmonic mean of 15.9.", "The mean plasma frequency is 3.03 eV for the majority spin and 2.03 eV for the minority spin, which add in squares. In these sums the two spins have 0.13 and 0.56 states per eV and atom, with root-mean-square velocities of 6.00 and 1.93 × 10⁵ m/s. With one relaxation time, the current's spin polarisation is 38%, in favour of the majority spin.", "The remaining notes are on the crystal's structure and ground state.", "Against the structure on which the magnetic orders were first compared, the lowest one's relaxation strains the crystal by up to 1.8%."]}, "run_times": {"this_property": ["r²SCAN single point with band energies, 8 runs (8 atoms, 810 k-points, spin-polarised): from 10 s (bands at 75 k-points) to 17 s (bands at 320 k-points) on 16 vCPUs (AMD EPYC), summing to 1.8 min.", "BoltzTraP2, band interpolation and Boltzmann transport, 4 runs (8 atoms, 10 bands): from 12 s (75 irreducible k-points) to 21 s (1,170 irreducible k-points) on 4 vCPUs (AMD EPYC), summing to 64 s.", "Together these used 33 vCPU-minutes."]}}